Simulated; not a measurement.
{"formula": "Cs2Ag2US4", "space_group": "C2/m", "property": "refractive index and optical absorption", "method": {"name": "r²SCAN+rVV10 by independent particles, moved to HSE06's gap, without excitons, local fields, phonons or spin–orbit coupling", "program": "dft", "known_error": "We have no test on magnets, and in our tests on 54 other crystals with direct gaps over 1.2 eV, it missed the refractive index measured below the gap by 3% on average."}, "notes": ["Spin–orbit coupling, which is left out, splits a partly filled f shell, and may change the gap and this spectrum markedly.", "The onsets share the error of HSE06's gap. We have no test on such magnets, and in our tests on four magnetic dioxides of actinides HSE06 missed the measured gap by 0.3 eV on average.", "Coordinates of k are in the reciprocal axes of the conventional cell.", "The remaining notes are on the crystal's structure and ground state.", "A partly filled 5f shell has several states in r²SCAN, and a calculation can end in one that is up to 0.1 eV per atom above the lowest, with another gap and another ranking of the magnetic orders.", "The ground state's moments on uranium are the spins alone, without the orbital moments that spin–orbit coupling brings. The real moments on uranium, and their order, may be quite different, or they may vanish.", "r²SCAN puts the filled 5f levels of uranium too high and the empty ones too low, so the real gap may be much wider than r²SCAN's.", "The ground state's two gaps alone don't show whether spin–orbit coupling has inverted the bands.", "With spin–orbit coupling a gap in r²SCAN+rVV10 is usually too narrow, unless the bands are inverted, so it needn't be nearer the real one than the gap without.", "r²SCAN+rVV10 can choose the wrong magnetic order, or give one to a crystal that really has none."], "caution": "Some of these results are doubtful; see the notes after them.", "structure": {"cell": {"a": 15.088, "b": 4.162, "c": 8.122, "beta": 108.73}, "sites": [["Cs", "4i", 0.1369, 0, 0.5658], ["Ag", "4i", 0.3199, 0, 0.0207], ["U", "2a", 0, 0, 0], ["S", "4i", 0.1869, 0, 0.1727], ["S", "4i", 0.4874, 0, 0.2191]], "relaxed_in": "r²SCAN+rVV10", "starting_structure": "a calculated one from the Alexandria database"}, "values": {"refractive_index_at_long_wavelengths": 2.26, "electronic_permittivity": 5.1, "refractive_index_at_589_nm": 2.39, "refractive_index_at_589_nm_by_polarisation": {"nearly perpendicular to the ab plane": 2.24, "at 8° from a": 2.45, "along b": 2.47}, "birefringence_at_long_wavelengths": 0.16, "birefringence_at_589_nm": 0.231, "abbe_number": null, "onset_of_direct_absorption_at_1_per_μm_eV": 2.53, "onset_above_band_gap_eV": 0.27, "onset_of_direct_absorption_at_10_per_μm_eV": 3.1, "direct_absorption_at_589_nm_per_μm": 0, "efficiency_of_an_ideal_solar_cell_0.5_μm_thick_by_direct_absorption_percent": 11.5}, "ground_state": {"method": "r²SCAN+rVV10", "program": "dft", "energy_above_hull_meV_per_atom": 0, "magnetic_order": "ferromagnetic", "kind_of_order_is_decided_in_this_method": false}, "notes_on_the_results": {"notes": ["Every transition is moved up by 1.52 eV, which makes the least direct gap 2.26 eV, as in HSE06. That is also its band gap.", "The transition across r²SCAN+rVV10's least direct gap, at the zone-boundary point k = (1, 0, 0), is forbidden or nearly so: its Kane energy 2|p|²/m is under 0.01 eV. The first transition at that point whose mean Kane energy is 1 eV or more lies 2.91 eV higher.", "Some polarisation reaches 1 per μm at 2.52 eV, and at 2.72 eV all of them do, a spread of 0.19 eV. The first polarisation lies along b and the last at 15° from c, 90° apart.", "Up to 9 eV, the mean ε₂, smoothed by 0.1 eV, has peaks of 1.4 at 3.1 eV, 1.6 at 3.7 eV, 5.4 at 5.6 eV and 5.7 at 7.8 eV.", "The mean index rises by 0.1935 from 656 to 486 nm, for an Abbe number of 7.2, which doesn't count, since the crystal absorbs at or near those wavelengths.", "Sunlight (AM1.5G) offers 9.6 mA/cm² above the band gap of 2.26 eV, of which a film 500 nm thick on a mirror, with no reflection at its front, absorbs 6.4. With only the radiative loss of a perfect absorber with that gap, a film's efficiency would be 11.5%. That is as uncertain as the absorption near the edge.", "The shift exceeds the gap that it corrects, so the strength of the absorption near the edge is uncertain. Where that absorption is strong, the index is uncertain too, even at long wavelengths. In a magnet one shift for all transitions is crude, and those within an ion's own shell, which colour many such crystals, are missing. With uranium, spin–orbit coupling could lower the edge by anything from almost nothing to about 1.2 eV, and no value from this spectrum is corrected for that. If p, d or f levels of uranium form a band edge, spin–orbit coupling mixes them, which can brighten a weak or forbidden transition, though not one that parity forbids, and can shrink the spread between polarisations. r²SCAN+rVV10 misplaces the f levels of uranium, so the transitions from or to them are unreliable.", "The remaining notes are on the crystal's structure and ground state.", "The magnetic order is undecided, since the lowest states are too close to rank with confidence.", "The magnetic order is in doubt, since the runs that ranked the orders may have filled the orbitals differently."]}, "run_times": {"this_property": ["HSE06 single point with band energies, with its SCF unconverged, 2 runs (9 atoms, 36 k-points, bands at 3 k-points, spin-polarised): 69 to 87 s each on 16 vCPUs (Intel Xeon).", "PBEsol+U single point, 2 runs (9 atoms, 12 k-points, spin-polarised): 8 to 50 s each on 4 vCPUs (Intel Xeon).", "PBEsol+U search for the lowest filling of the orbitals (9 atoms, 12 k-points, spin-polarised, light settings): 86 s on 4 vCPUs (Intel Xeon).", "HSE06 single point with band energies (9 atoms, 36 k-points, bands at 3 k-points, spin-polarised): 8.4 min on 16 vCPUs (Intel Xeon).", "r²SCAN+rVV10 single point with independent-particle optics, 2 runs (9 atoms, 160 k-points, spin-polarised): 50 s (1 k-point for the optics, 27 empty bands) and 7.7 min (56 empty bands, k·p interpolation between the k-points) on 16 vCPUs.", "Together these used 5.4 vCPU-hours."]}}